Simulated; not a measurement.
{"formula": "CaCo2(PO4)2", "space_group": "P-1", "property": "refractive index and optical absorption", "method": {"name": "r²SCAN+U by independent particles, moved to HSE06's gap, without excitons, local fields, phonons or spin–orbit coupling", "program": "dft", "known_error": "We have no test on magnets, and in our tests on 54 other crystals with direct gaps over 1.2 eV, it missed the refractive index measured below the gap by 3% on average."}, "notes": ["In a magnet one shift for all transitions is crude, and those within an ion's own shell, which colour many such crystals, are missing.", "The onsets share the error of HSE06's gap. In our tests on 44 magnetic insulators of 3d metals, HSE06 missed the measured gap, mostly an edge of absorption, by 0.7 eV on average, and was usually too wide.", "Coordinates of k are in the reciprocal axes of the conventional cell.", "The remaining notes are on the crystal's structure and ground state.", "In our tests on oxides, the gap in r²SCAN with a U missed measured ones by 0.5 eV on average, and was about as often too wide as too narrow.", "r²SCAN+U can choose the wrong magnetic order, or give one to a crystal that really has none."], "values": {"refractive_index_at_long_wavelengths": 1.66, "electronic_permittivity": 2.76, "refractive_index_at_589_nm": 1.68, "refractive_index_at_589_nm_by_polarisation": {"at 53° from b": 1.66, "at 26° from c": 1.68, "at 44° from a": 1.69}, "birefringence_at_long_wavelengths": 0.035, "birefringence_at_589_nm": 0.037, "abbe_number": 56, "onset_of_direct_absorption_at_1_per_μm_eV": 5.16, "onset_above_band_gap_eV": 0.33, "onset_of_direct_absorption_at_10_per_μm_eV": 6.4, "direct_absorption_at_589_nm_per_μm": 0, "efficiency_of_an_ideal_solar_cell_0.5_μm_thick_by_direct_absorption_percent": 0.0}, "structure": {"cell": {"a": 4.979, "b": 8.469, "c": 8.99, "alpha": 113.88, "beta": 102.62, "gamma": 94.56}, "sites": [["Ca", "2i", 0.2252, 0.2327, 0.0563], ["Co", "2i", 0.1582, 0.4203, 0.7153], ["Co", "2i", 0.3742, 0.1088, 0.4128], ["P", "2i", 0.1114, 0.7831, 0.696], ["P", "2i", 0.3149, 0.7059, 0.1772], ["O", "2i", 0.0073, 0.381, 0.2891], ["O", "2i", 0.0067, 0.3313, 0.8558], ["O", "2i", 0.0341, 0.9418, 0.8278], ["O", "2i", 0.0543, 0.2272, 0.4785], ["O", "2i", 0.3826, 0.7516, 0.0421], ["O", "2i", 0.4263, 0.7944, 0.71], ["O", "2i", 0.4353, 0.8667, 0.3549], ["O", "2i", 0.4345, 0.5499, 0.1948]], "relaxed_in": "r²SCAN+U (U = 2.3 eV on Co)", "starting_structure": "a guess, made by putting other elements into another crystal's structure, and relaxing or resizing it with learned potentials"}, "ground_state": {"method": "r²SCAN+U", "program": "dft", "energy_above_hull_meV_per_atom": 0, "magnetic_order": "ferrimagnetic"}, "notes_on_the_results": {"notes": ["Every transition is moved up by 1.16 eV, which makes the least direct gap 5.10 eV, as in HSE06. The band gap in HSE06 is 4.83 eV, and without a phonon or the flip of a spin nothing is absorbed between the two.", "The transition across r²SCAN+U's least direct gap, at a point near k = (0.4, −0.25, 0.27), is forbidden or nearly so: its Kane energy 2|p|²/m is under 0.01 eV. No transition at that point up to 3.0 eV higher has a mean Kane energy of 1 eV.", "Some polarisation reaches 1 per μm at 5.15 eV, and at 5.27 eV all of them do, a spread of 0.12 eV. The first polarisation lies at 46° from b and the last at 5° from a, 84° apart.", "The remaining notes are on the crystal's structure and ground state.", "Its opposed Co moments are equal, as in an antiferromagnet, and it counts as ferrimagnetic only because no symmetry relates their sites."]}, "run_times": {"this_property": ["HSE06 single point with band energies (26 atoms, 16 k-points, bands at 6 k-points, spin-polarised): 73 s on 16 vCPUs (AMD EPYC).", "r²SCAN+U single point with independent-particle optics (26 atoms, 128 k-points, 206 bands, k·p interpolation between the k-points, spin-polarised): 2.9 min on 16 vCPUs (AMD EPYC).", "r²SCAN+U single point with independent-particle optics (26 atoms, 128 k-points, 1 k-point for the optics, 74 empty bands, spin-polarised): 2.4 min on 16 vCPUs (AMD EPYC).", "Together these used 1.7 vCPU-hours."]}}